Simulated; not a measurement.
{"formula": "CdGeP2", "space_group": "I-42d", "property": "the electronic and static permittivities, Born charges and optical vibrations at Γ", "method": {"name": "the dielectric response, starting from the crystal as relaxed in r²SCAN0", "program": "our DFT code", "as_run": ["Our DFT code calculated the response to a field and the vibrations at Γ by perturbation theory in r²SCAN0, for the relaxed crystal. The force constants come from a coarser k-mesh than usual, and are corrected by the change that r²SCAN shows between the two."], "in_general": "Perturbation theory gives the electronic permittivity and, except in most magnets, the Born charges. Where it can't take the ground state's functional, another stands in. Harmonic vibrations give the ions' part. Against measurements, r²SCAN's electronic permittivity was typically 5% off (HSE06's 2%), at worst 31% high or 66% low, and the top frequency 3%. Across 120 crystals, r²SCAN's static permittivity was typically 4% off below 20, and 21% above. Our DFT code gives the electrons' response and force constants. A repeat uses VASP. Our own scripts take slopes where runs give only forces or Berry phases, impose symmetry and sum rules, find the modes, and apply Gonze and Lee's formulas."}, "notes": ["Our DFT code calculated the response to a field and the vibrations at Γ by perturbation theory in r²SCAN0, for the relaxed crystal. The force constants come from a coarser k-mesh than usual, and are corrected by the change that r²SCAN shows between the two."], "caution": "Some of these results are doubtful; see the notes after them.", "structure": {"cell": {"a": 5.737, "c": 10.764}, "sites": [["Cd", "4a", 0, 0, 0], ["Ge", "4b", 0, 0, 0.5], ["P", "8d", 0.2849, 0.25, 0.125]], "relaxed_in": "r²SCAN0", "starting_structure": "a measured one from the Crystallography Open Database"}, "values": {"electronic_permittivity": null, "static_permittivity": null, "refractive_index": null, "birefringence": null, "lowest_optical_vibration_at_Γ_in_cm⁻¹": null, "highest_vibration_at_Γ_without_the_longitudinal_shift_in_cm⁻¹": null, "highest_vibration_at_Γ_with_the_longitudinal_shift_in_cm⁻¹": null}, "notes_on_the_results": {"notes": ["This tool's values are printed only as calculated, and are too unsure to count as results. The response to a field didn't converge with the k-points of our usual mesh, nor with those of a finer one.", "Electronic permittivity ε∞, with the ions held: 8.97 in the plane of a and b and 8.97 along c, with a mean of 8.97. Well below the gap and above the vibrations, the mean gives a refractive index of 2.995, and the birefringence is 0.001, with the higher index for a field along c.", "Born charges in e, as means over directions: Cd +2.00 (principal values +1.69, +2.16 and +2.16), Ge +2.26, P −2.13.", "Static permittivity, with the ions free and the cell held: 11.3 in the plane of a and b and 11.0 along c, with a mean of 11.2. Of the 2.22 that the ions add to the mean, 0.61 comes from the vibration at 361 cm⁻¹ (kinetic energy 69% P and 29% Ge), 0.52 from that at 296 cm⁻¹ (82% P) and 0.30 from that at 291 cm⁻¹ (86% P and 13% Cd). The lowest vibration that adds 0.1 or more is at 126 cm⁻¹ (51% Ge, 34% Cd and 16% P), and adds 0.19. The polar vibrations' mean frequency, weighted by what each adds and taken over inverse squares, is 257 cm⁻¹. That leaves out those under 126 cm⁻¹, which together add only 0.03.", "Optical vibrations at Γ, without the longitudinal shift, in cm⁻¹: 69* (×2), 89, 94*, 126* (×2), 187* (×2), 231, 291* (×2), 296*, 306, 326, 361* (×2), 369, 381, 393* (×2), 406*. Those marked * are infrared-active. The lowest one's kinetic energy is 80% Cd and 14% P, and the highest one's 81% P and 19% Ge. With the field that a long polar wave brings, the highest frequency in any direction is 417 cm⁻¹."], "on_the_method": {"caveats": ["This tool's values are printed only as calculated, and are too unsure to count as results."]}}, "run_times": {"this_calculation": ["Our DFT code, r²SCAN0 DFPT Γ-point phonons with their ground state (8 atoms, 32 k-points): 8.3 min on 16 vCPUs (Intel Xeon).", "Our DFT code, r²SCAN DFPT Γ-point phonons with their ground state (8 atoms, 32 k-points): 74 s on 4 vCPUs (AMD EPYC).", "Our DFT code, r²SCAN DFPT Γ-point phonons with their ground state (8 atoms, 147 k-points): 2.2 min on 16 vCPUs (Intel Xeon).", "Our DFT code, r²SCAN0 single point (8 atoms, 75 k-points): 27 s on 16 vCPUs (AMD EPYC).", "Our DFT code, r²SCAN0 DFPT permittivity and Born charges with their ground state, 2 runs (8 atoms): 5.2 min (75 k-points) and 17 min (6×6×6 k-mesh) on 32 vCPUs.", "Our DFT code, r²SCAN DFPT permittivity and Born charges with their ground state (8 atoms, 75 k-points): 97 s on 4 vCPUs (AMD EPYC).", "Our DFT code, r²SCAN DFPT permittivity and Born charges with their ground state, 3 runs (8 atoms): from 59 s (6×6×6 k-mesh) to 11 min (600 k-points, 1,152-point non-uniform k-mesh for the field's response in a reduced basis) on 16 vCPUs, summing to 13 min.", "Together these used 18 vCPU-hours."]}}